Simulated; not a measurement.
{"formula": "Rb3Ac2BiS6", "space_group": "C2/m", "property": "point defect", "of": {"defect": "Ho on Bi's site"}, "method": {"name": "r²SCAN+rVV10 supercell at one k-point, searched from several starting structures in PBEsol, corrected for its size, and set against HSE06's band edges, with the 4f electrons of Ho held in the core, as many as Ho³⁺ has", "program": "VASP 6.6.1, with our DFT code for the band edges and the permittivity, and pydefect 0.10.1 for the correction", "known_error": "This sort of defect wasn't checked systematically, but donors' levels deeper than 0.1 eV were 0.4 eV from measured ones on average, and anion vacancies' 0.6 eV; any level at which the 4f shell of Ho gains or loses an electron is missing, and so is any charge that needs one; formation energies were 0.5 eV off for Schottky and Frenkel pairs, nearly all in halides, and a like calculation of neutral oxygen vacancies was 0.8 eV off."}, "notes": ["Charges from +2 to −2 were calculated, in a supercell of 48 atoms whose images lie 11.8 Å apart. There, at one mean-value k-point, away from Γ, VASP relaxed 17 defect structures with PBEsol, and then, with r²SCAN+rVV10, the best at each charge that the defect held. A relaxation stops, often at its first step in the second functional, once it is predicted to gain under 4 meV more in the first or 8 meV in the second, and that gain is counted. One that runs out of steps may have up to 50 meV left. The size correction (after Kumagai and Oba) uses a static permittivity of 9 to 22 by axis.", "The 4f electrons of Ho are held in the core, so any band edge, level or trapping that they would bring is left out.", "The remaining notes are on the crystal's structure and ground state.", "Without spin–orbit coupling, the gap in r²SCAN+rVV10 of a compound of Pb, Bi or Po can be far wider than the real one, as it is in PbTe and Bi₂Te₃.", "With spin–orbit coupling a gap in r²SCAN+rVV10 is usually too narrow, so it needn't be nearer the real one than the gap without."], "caution": "Some of these results are doubtful; see the notes after them.", "values": {"host_band_gap_eV": 3.76, "stable_charges": [0], "transition_levels": [], "formation_energy_with_fermi_level_at_valence_band_top_eV": {"0": 0.25, "-1": 4.07, "-2": 8.12}, "formation_energy_with_fermi_level_in_mid_gap_eV": 0.25, "growth_for_these_energies": {"favours_the_defect": "most", "chemical_potentials_from_elements_at_0_K_eV": {"Ho": -6.19, "Bi": -1.19}, "in_equilibrium_with": ["solid RbBiS₂ from the Materials Project", "solid RbHoS₂ from the Materials Project"]}}, "structure": {"cell": {"a": 7.508, "b": 13.004, "c": 8.04, "beta": 108.14}, "sites": [["Rb", "2a", 0, 0, 0], ["Rb", "4g", 0, 0.3337, 0], ["Bi", "2d", 0, 0.5, 0.5], ["Ac", "4h", 0, 0.1667, 0.5], ["S", "4i", 0.2467, 0, 0.7055], ["S", "8j", 0.2295, 0.3391, 0.7059]], "relaxed_in": "r²SCAN+rVV10", "starting_structure": "a calculated one from the Alexandria database"}, "ground_state": {"method": "r²SCAN+rVV10", "program": "our DFT code", "energy_above_hull_meV_per_atom": 3, "magnetic_order": "none"}, "notes_on_the_results": {"notes": ["Aligned by the mean electrostatic potential, HSE06's valence-band top lies 0.28 eV below r²SCAN+rVV10's, and its conduction-band bottom 0.22 eV above r²SCAN+rVV10's, whose gap is 3.26 eV with the supercell's settings. These values leave out spin–orbit coupling, which narrows the ground state's gap by 0.53 eV. Unless it is said below, a deep level stays put while those edges move, so its depth changes by that edge's shift.", "No negative state was found to be stable in the gap (though the crossing (0/−1) lies only 0.07 eV inside the conduction band).", "At a charge of 0, it has 6 S at 2.80 Å, where Bi had 6 S at 2.88 Å. At a charge of +1 the defect has the localised hole. It is shared by two S, which close from 3.87 to 3.34 Å and hold 39% and 37% of its orbital.", "At a charge of +2 it or the atoms near it can rearrange, but the best such structure that was found misses being stable by 0.06 eV where it comes nearest: it has 6 S at 2.61 to 2.79 Å, where Bi had 6 S at 2.88 Å, and lies 0.5 Å off the site, and 2 S atoms have moved 0.9 Å towards the defect's site, and two S have formed a bond of 2.14 Å.", "These energies put the crystal 3 meV per atom above its competing phases of other formulas, which is within the functional's error, so it is taken as level with them, which narrows the chemical potentials' range or fixes them.", "The following capture's numbers are only for information, and aren't settled, since the energy of one of its two charges isn't. At a charge of +1 the defect can capture an electron from the conduction-band bottom, which frees 3.53 eV. The atoms then move, by 5.3 amu^½ Å in mass-weighted distance, and give 0.84 eV to phonons, so the emission peaks at 2.69 eV. Of that relaxation, 0.25 eV is the correction for the cell's size, mostly for the ions' polarisation beyond it. The motion and its forces are only those within the cell. By the forces that set off that motion, the phonons' mean energy is 22 meV, and so the Huang–Rhys factor is 39. That makes the band 0.32 eV wide at half its height in the cold, and 0.50 eV at 300 K. The two states' parabolas cross 2.2 eV up, which is the classical barrier to capture without light. Any error in HSE06's gap passes into these energies.", "A hole traps itself beside it by 0.23 eV, and in the perfect crystal by 0.32 eV, so the defect hardly binds it, and the energy and levels at a charge of +1 aren't counted.", "These numbers aren't settled, and are only for information. With the Fermi level at the valence-band top, the formation energy came out at 0.08 eV at a charge of +2 and 0.02 eV at +1. A localised carrier's energy is from an orbital of the distorted cell without it, and moves with its band edge from r²SCAN to HSE06. Counted from the valence-band top, the runs put the level (+1/0) at 0.23 eV.", "At a charge of −1 and −2, where it isn't stable, the last carriers may be the band's own, which only so small a cell holds near the defect. An electron that might trap itself beside it wasn't sought. Only the nearest neighbours are listed, so longer bonds may be left out. In such a compound of Bi, HSE06's gap may be too wide as well as too narrow, and the levels' depths err with it. The edges' error also passes into the formation energies of charged states, and of those with a shallow or localised carrier."]}, "run_times": {"this_property": ["Our DFT code, r²SCAN single point, 2 runs (12 atoms): 9 s (3×3×3 k-mesh) and 23 s (5×5×5 k-mesh) on 4 vCPUs (AMD EPYC).", "Our DFT code, r²SCAN single point with band energies, 3 runs (12 atoms, 3×3×3 k-mesh): from 13 s (bands at 75 k-points) to 14 s (bands at 78 k-points) on 16 vCPUs (AMD EPYC), summing to 40 s.", "Our DFT code, r²SCAN single point with band energies (12 atoms, 63 k-points, bands at 4 k-points): 28 s on 4 vCPUs (AMD EPYC).", "Our DFT code, HSE06 single point with band energies (12 atoms, 18 k-points, bands at 6 k-points): 3.9 min on 16 vCPUs (AMD EPYC).", "Our DFT code, r²SCAN DFPT Γ-point phonons, permittivity and Born charges with their ground state (12 atoms, 3×3×3 k-mesh, 4×4×4 k-mesh for the field's response in a reduced basis, 384-point k-mesh for the sum of the electric susceptibility): 3.8 min on 16 vCPUs (AMD EPYC).", "pydefect, finite-size charge corrections, 20 runs: 2 to 4 s each on 4 vCPUs, summing to 51 s.", "Its runs, timed or not, include those on the perfect crystal, and any on an element, but not those behind its hull of competing phases."]}}